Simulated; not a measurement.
{"film": "amorphous Ga–Zn oxide (Ga:Zn = 1:5)", "defect": "one H in an oxygen vacancy", "method": "Plane-wave PAW DFT in VASP 6.6.1, with the potentials In_d, Ga_d_GW, Zn, O and H, at 450 eV, in a periodic amorphous cell of about 72 metal atoms, made self-consistent at the one k-point (¼, ¼, ¼). Each run begins with a rough one in PBEsol, which in a charged cell gives a BRMIX warning, as it starts from neutral atoms. Every run is a single point at a structure that r²SCAN relaxed in our DFT code, in a cell that a learned potential had quenched. A defect's structure is a minimum from a search about one site. It needn't be the lowest there, nor its charge the stable one. The cell has one defect for about 100 O, and a uniform background cancels any charge. Its O are matched to the perfect film's by the least movement, which also names any vacant site, and a distance from the defect is from the nearest of that site and its H. r²SCAN and LAK are meta-GGAs, and HSE06 is a screened hybrid. A shift is a core electron's binding energy, as XPS sees it, less its element's mean in the perfect cell. An initial-state shift has no hole, and is that of the depth of r²SCAN's 1s level, for the metals too. A shift with the hole comes from the cost in total energy of taking an electron from one atom's O 1s, In 3d, Ga 2p or Zn 2p shell and out of the cell, while the valence electrons relax, without spin, and the atoms and the other core electrons are held. That cost less the 1s level's depth is set against its mean over eight O, or two atoms of that metal, drawn at random from the perfect cell, and the difference is added to the initial-state shift. A defect's cell is aligned with the perfect one on the levels of the half of the atoms that lie furthest from the defect. The atoms described are any hydroxyl's O, the nearest metal to any H on metal and, where electrons are trapped, the nearby metal or pair of metals whose spheres gain most s electrons in r²SCAN. Beside an H, those must also match the metals that hold the electrons in our DFT code. If that leaves no O or no metal, the most changed one is added, which is that within 4 Å whose 1s level the defect moves most, up or down. In, Ga and Zn count as bonded to O within 2.65, 2.35 and 2.5 Å, and to H within 2.45, 2.2 and 2.25, and H to O within 1.3.", "film's_making": "The film is modelled by 7 cubic, periodic and stoichiometric cells of 150 atoms, with no surface and no hydrogen of their own. A learned potential cooled each from a melt, at 30 K/ps from 1,900 to 700 K, at no pressure. Most compositions were cooled more slowly, but those like this one then tend to crystallise. 1 more of this film's cells was dropped for beginning to crystallise. r²SCAN relaxed the cells to zero pressure, though a cube keeps a shear stress of about 1 GPa, and aged them: it put a vacancy (neutral, and +2) or a proton at each O, or a hydride beside each metal atom, relaxed, undid that and relaxed again, and kept any form that was over 0.04 eV lower with no O–O or metal–metal bond. A wider search can still find lower ones. A sputtered or ALD film isn't made so, and its structure may differ.", "known_errors": "An initial-state shift can have the wrong sign beside a defect: in our first 450 or so defects, r²SCAN's hole added 0.4 to 1.0 eV at a hydroxyl, and took 0.3 to 1.0 eV from a metal with trapped electrons, 0.2 ± 0.1 from a hydride's metal and 0.1 ± 0.2 from an O beside a vacancy. Beside a charged defect that was alone, with no free carriers, the shifts would be roughly 0.2 eV higher for each positive charge and lower for each negative one, which can be 100% of them, and that isn't added. The few drawn atoms leave the zero of the shifts with a hole unsure by about 0.04 eV, or 8% of a shift of 0.5 eV. In five defects' cells, a cutoff of 600 eV or four k-points moved r²SCAN's shifts by at most 0.01 eV, or 2% of their mean size. Between gases, such shifts were within about 5% of those of PySCF with all electrons, though each metal had only two or three gases. No larger cell was tried, and no second code has repeated a film.", "lab_check": "Against hydroxyls' measured O 1s shifts in eight crystalline hydroxides and oxyhydroxides, r²SCAN's were 14% (0.16 eV) off on average, mostly too small, which passes our bar of 25%. LAK's and HSE06's were 12% off. In amorphous InGaZnO₄, ZnGa₂O₄ and ZnAl₂O₄, seven separations of O 1s from a metal's line, less the same in that metal's own oxide, were 92% (0.23 eV) off in r²SCAN, which misses that bar, though the sources themselves scatter by 0.1 to 0.3 eV. The shifts of metal–metal bonds in GaSe and InSe had the right sign and were 33% too small, but are too few for a test. No shift at a vacancy or a hydride was checked.", "series": "XPS shifts: single H atoms in oxygen vacancies in amorphous Ga–Zn oxide (Ga:Zn = 1:5)", "cell": {"name": "cell 7, site 113, from a later search", "atoms_with_no_defect": "Ga12 Zn60 O78", "side_Å": 12.29, "film's_density_g/cm³": 5.27}, "charge": "+1", "hydrogen_is": "H on metal", "metals_about_the_vacant_site_in_the_perfect_film": "Zn5", "atoms_within_4_Å_of_the_defect_or_described_below,_by_their_numbers_in_this_cell,_xyz_in_Å": "the vacant site: 0.52 -0.10 -0.55; H 149: 0.00 0.00 0.00; Zn 27: -1.25 0.50 -0.93; Zn 24: 0.06 0.62 1.68; Zn 70: 1.43 0.85 -2.41; Zn 54: 1.18 -2.10 0.36; O 86: -0.04 1.97 -1.79; O 107: 0.24 -1.32 2.09; Zn 39: 0.04 -1.53 -2.77; O 105: 0.15 -2.73 -1.20; O 79: 1.92 -1.08 -2.92; O 116: -1.44 -0.30 -2.70; O 119: 1.16 2.25 1.49; O 113: 2.91 -1.33 0.73; Zn 12: 0.84 2.95 -0.34; O 131: -2.92 1.07 -0.23; Zn 49: 3.77 -0.03 -0.45; O 87: -1.47 1.48 2.50; O 126: 3.19 1.35 -1.74; Zn 52: -1.51 -2.11 2.43; Zn 59: -3.09 0.76 1.75; O 81: -2.99 -1.18 1.81; O 83: -0.83 3.90 0.32", "about_this_form": ["The perfect film here is a lower form of the cell, to which the search for this defect led, though the drawn atoms are the first form's."], "atoms": [{"line": "O 1s of atom 105", "is": "the most changed O within 4 Å", "neighbours_(and_how_many_O_each_metal_has)": "Zn at 1.98 Å (4 O), Zn at 1.98 Å (4 O), Zn at 2.00 Å (4 O), Zn at 2.04 Å (4 O)", "from_the_defect_Å": 2.73, "in_the_perfect_film": "Zn at 1.93 Å (4 O), Zn at 1.97 Å (4 O), Zn at 2.00 Å (4 O), Zn at 2.01 Å (5 O)", "moved_from_there_Å": 0.21, "initial-state_shift_in_r²SCAN_eV": 0.33, "of_which_the_change_from_the_perfect_film_eV": 0.45, "shift_with_the_hole_eV": {"r²SCAN": 0.21, "LAK": 0.23, "HSE06": 0.24}}, {"line": "Zn 2p of atom 27", "is": "the nearest metal to an H on metal", "neighbours": "O at 1.90, 1.95 and 2.09 Å; H at 1.64 Å; nearest metal Zn at 2.92 Å", "from_the_defect_Å": 1.64, "in_the_perfect_film": "O at 1.87, 1.98, 2.00 and 2.06 Å; nearest metal Zn at 2.80 Å", "moved_from_there_Å": 0.1, "initial-state_shift_in_r²SCAN_eV": 0.57, "of_which_the_change_from_the_perfect_film_eV": 0.39, "shift_with_the_hole_eV": {"r²SCAN": 0.18, "LAK": 0.12, "HSE06": 0.17}}], "other_atoms_within_4_Å": {"columns": "the atom (and its neighbours), its distance from the defect in Å, its initial-state shift in r²SCAN, and the change in that from the perfect film, in eV", "rows": ["Zn 24 (3 O and 1 H, was 4 O) 1.79 0.46 -0.07", "Zn 70 (4 O) 2.28 0.37 -0.03", "Zn 54 (4 O, was 5 O) 2.29 0.18 0.45", "O 86 (GaZn3) 2.49 0.51 0.34", "O 107 (GaZn3) 2.49 0.28 -0.14", "Zn 39 (4 O) 2.69 0.72 0.31", "O 79 (Zn4) 2.92 0.09 0.19", "O 116 (Zn4) 2.92 0.27 0.10", "O 119 (Zn4) 2.94 0.03 -0.14", "O 113 (Zn3, was Zn4) 2.97 -0.65 -0.11", "Zn 12 (4 O) 3.07 0.10 -0.16", "O 131 (Zn4) 3.12 -0.18 -0.15", "Zn 49 (4 O) 3.26 -0.62 -0.16", "O 87 (Zn3) 3.26 -0.46 -0.01", "O 126 (Zn4) 3.26 0.03 -0.07", "Zn 52 (4 O) 3.56 -0.06 0.07", "Zn 59 (4 O) 3.63 -0.54 -0.09", "O 81 (GaZn2) 3.69 -0.30 -0.05", "O 83 (Zn4) 4.00 -0.15 -0.04"]}, "initial-state_shifts_in_r²SCAN_of_the_cell's_77_O": {"mean_change_from_the_perfect_film_of_the_12_within_4_Å_eV": 0.03, "greatest_eV": {"here": 0.91, "at_the_same_sites_in_the_perfect_film": 1.01}, "number_over_+0.8_eV": {"here": 3, "at_the_same_sites_in_the_perfect_film": 1}}, "rough_addition_to_the_shifts_beside_the_defect_if_it_were_alone,_with_no_background_or_free_carriers,_as_a_point_charge_in_the_film's_calculated_static_permittivity_eV": 0.24, "mean_seconds_for_one_hole_on_16_vCPUs,_with_the_last_two_starting_from_r²SCAN's_orbitals": {"the start in PBEsol": 214, "r²SCAN": 228, "LAK": 269, "HSE06": 2196}, "run_times": ["r²SCAN ground state, with core levels and field gradients, in VASP, 2 runs (150 atoms): 428 to 629 s each on 16 vCPUs (AMD EPYC).", "single points with a core hole in r²SCAN, then LAK, then HSE06, in VASP, 2 runs (150 atoms): 2,904 to 2,912 s each on 16 vCPUs (AMD EPYC).", "LAK ground state, with core levels and field gradients, in VASP (150 atoms): 540 s on 16 vCPUs (AMD EPYC).", "HSE06 ground state, with core levels and field gradients, in VASP (150 atoms): 2,925 s on 16 vCPUs (AMD EPYC)."]}